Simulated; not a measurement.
{"formula": "Ru2Sn3", "space_group": "P-4c2", "property": "plasma frequency and Fermi velocity", "method": {"name": "r²SCAN", "program": "The DFT code and BoltzTraP2 26.3.1", "known_error": "In our tests on 28 metals, its plasma frequencies missed the measured ones by 13% in the median and were mostly too high, most of all in the magnets Fe and FeSn, at 1.7 and 2.6 times the measured."}, "notes": ["BoltzTraP2 interpolated the bands from 924 irreducible k-points. The sums over the Fermi surface are at 300 K, without spin–orbit coupling. The plasma frequency is Drude's, unscreened. All electrons are taken to have one mean free path λ, which isn't calculated. Correlations that make electrons heavier are left out."], "caution": "Some of these results are doubtful; see the notes after them.", "structure": {"cell": {"a": 6.196, "c": 9.973}, "sites": [["Ru", "2a", 0, 0, 0.25], ["Ru", "2d", 0.5, 0.5, 0], ["Ru", "4i", 0, 0.5, 0.1238], ["Sn", "4e", 0.3205, 0.3205, 0.25], ["Sn", "8j", 0.1582, 0.2782, 0.9159]], "relaxed_in": "r²SCAN", "starting_structure": "a measured one from the Crystallography Open Database"}, "values": {"plasma_frequency_eV": 0.52, "rms_fermi_velocity_1e5_m_per_s": 2.39, "resistivity_times_mean_free_path_1e-16_ohm_m2": 619, "lowest_plasma_frequency_eV": 0.44, "highest_plasma_frequency_eV": 0.66, "resistivity_times_mean_free_path_along_best_axis_1e-16_ohm_m2": 550, "resistivity_times_mean_free_path_along_worst_axis_1e-16_ohm_m2": 659}, "ground_state": {"method": "r²SCAN", "program": "dft", "energy_above_hull_meV_per_atom": 0, "magnetic_order": "none"}, "notes_on_the_results": {"notes": ["The plasma frequency is 0.44 eV in the ab plane and 0.66 along c, with a root mean square of 0.52.", "The resistivity times λ is 659 × 10⁻¹⁶ Ω m² in the ab plane and 550 along c, with a harmonic mean of 619.", "These figures aren't quite converged: between the two densest k-meshes that were used, the lowest, the middle and the highest plasma frequency differ by 0.02, 0.02 and 0.03 eV, and their root mean square by 4%.", "In this method it has few carriers, whose number rests on a slight overlap of the bands, so these figures are only rough.", "The remaining notes are on the crystal's structure and ground state.", "The ground state's bands, in r²SCAN, touch or overlap only slightly, and that functional can close a real gap.", "Spin–orbit coupling takes the ground state's density of states at the Fermi level from 0.04 to 0.00 per eV per atom."]}, "run_times": {"this_property": ["r²SCAN single point with band energies, 10 runs (20 atoms, 128 k-points): from 23 s (bands at 30 k-points) to 3.5 min (bands at 462 k-points) on 16 vCPUs (AMD EPYC), summing to 19 min.", "BoltzTraP2, band interpolation and Boltzmann transport, 5 runs (20 atoms, 5 bands): from 2 s (30 irreducible k-points) to 7 s (924 irreducible k-points) on 4 vCPUs (Intel Xeon), summing to 16 s.", "Together these used 5.1 vCPU-hours."]}}